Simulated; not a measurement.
{"step": "Ru(C6H6)(chd)* → Ru(cyclo[CH2CHCHCHCHCH])(C6H6)* + H*", "abbreviations": {"chd": "1,3-cyclohexadiene, C6H8", "C6H6": "benzene, C6H6"}, "face": "Ru(10-15)", "about": "Part of a network of reactions for the thermal atomic layer deposition of Ru on itself. The slab was cut from the crystal at rev-vdW-DF2's lattice (a = 2.711, c = 4.276 Å), and is 7.2 Å thick, with its lowest 50% of atoms held. It has narrow (0001) terraces, between steps of both close-packed sorts. In rev-vdW-DF2's tests of this slab with Cl, CO and an adatom, a finer k-mesh than the energies' moved an energy of adsorption by up to 0.01 eV (0.6%), a wider cell (where the site was the same) by 0.01 eV (0.6%), and more held layers by 0.13 eV (7.0%), where the percentages are of those energies' mean size.", "method": "Plane-wave PAW DFT in our DFT code. rev-vdW-DF2 made the structures and vibrations, from starts that learned potentials proposed, and r²SCAN+rVV10, optB88-vdW and RPBE are single points on those structures. optB88-vdW is close kin to rev-vdW-DF2, so their agreement shows little, and RPBE has no dispersion, so it binds large fragments too weakly. A star marks what is adsorbed. Each fragment is alone in its cell on a clean face, where a film that grows is crowded and rough. Energies are electronic, with no zero-point energy unless they say so. The slab is Ru100, with its lowest 50 atoms held, in a cell of 1.69 nm² by 25 Å, with a dipole correction. Its k-mesh is 2×2 shifted for structures and 2×2 shifted for energies, which are extrapolated from a Gaussian smearing of 0.2 eV. Each energy had a search for lower electronic states. rev-vdW-DF2's also tested for a magnet, and the other methods have spin only where it found one. Wavenumbers are with the slab held still, so by the reduced mass the stretch of a bond to one of its atoms is too low, by up to about half where that atom is much the lighter. Reactants and products are each at their lowest found, and apart, from runs that aren't among those timed here. For a metal complex that any cycle doses, a whole silane, H2, O2, O3 and N2O, that is only among the forms in which it lands from the gas. Free molecules and solids were relaxed in rev-vdW-DF2 too, in cells and meshes of their own, and each method has one cutoff for them and the slab. Atoms count as bonded within 1.22 times the sum of their covalent radii plus 0.1 Å, and hollows of different stacking aren't told apart.", "search": "The learned potential PET-MAD began 18 scans and 40 guesses with the bonds half made, and refined the lowest. Another learned potential climbed from 32 copies of the lowest tops. DFT tried 2 of the lowest paths, and a lower one may exist. Moves between sites and conformers are taken to be faster than the step. One calculator jumped between all these structures, which is the likely cause of any warning on its trajectory's energy.", "known_errors": ["Against 15 barriers of small molecules on Ru, Rh, Ir and NiAl, derived from measurements (three are those of functionals that match molecular beams, one of them RPBE), the mean absolute error was 0.41 eV (46% of the mean size) in rev-vdW-DF2, 0.50 (55%) in r²SCAN+rVV10, 0.35 (39%) in optB88-vdW and 0.16 (18%) in RPBE. On average rev-vdW-DF2 put the 7 from the gas 0.56 eV (77%) too low, the 5 splittings on the surface 0.29 eV (31%) too low and the 3 recombinations 0.28 eV (22%) too high. In rev-vdW-DF2, 29 differences between them of over 0.2 eV (0.87 on average) were 58% off, and 86% had the right sign. So rev-vdW-DF2 missed our pass mark (0.2 eV and 25%, with differences under 50% off and 85% right in sign). RPBE met it. Trends between faces are barely tested. No measured case had a halogen, a precursor or a large ligand, or was on Mo or a silicide.", "In all 26 whole reactions that were checked against tabulated enthalpies (of metal halides, carbonyls and RuO₄), all four methods put the way from the gaseous precursor to the film too far uphill, by a mean 1.6 to 1.9 eV a molecule (47% to 57% of the mean size). Their spread doesn't show this error, and how it's shared among the steps is unknown.", "A random 162 steps were searched again on PET-MAD alone, about three times as hard and from another seed. In rev-vdW-DF2 its top was over 0.1 eV lower (about 14% of a typical barrier) in 24, and that much higher in 11. Only 10 of the lower ones were converged saddles that lead to the products, and those were at most 0.5 eV lower.", "As a test of the program alone, VASP made r²SCAN+rVV10 single points on the same structures for 1099 steps of smaller fragments without spin. Its barriers differed from our DFT code's by a mean 0.004 eV (0.6% of their mean size), and by at most 0.03."], "outcome": "The top is a saddle that was converged on DFT's forces, with a negative curvature along its mode. DFT relaxations from its two sides gave the structures before and after it. Those could stop at 0.05 eV/Å, so either may be a shelf and no true minimum. It's the highest point of a path of several stages, not all of which DFT followed. The reactants are still whole on both sides of this saddle, so it only changes how they're bound. A further search went on from there towards the products, and its top lies 1.11 eV lower in rev-vdW-DF2.", "top_above_the_reactants_eV": {"rev-vdW-DF2": 0.42, "r²SCAN+rVV10": 0.41, "optB88-vdW": 0.45, "RPBE": 0.61, "range": "0.20 eV, 42% of their mean size (0.04 eV without RPBE)"}, "top_above_the_free_molecule_eV": {"rev-vdW-DF2": -3.66, "r²SCAN+rVV10": -4.27, "optB88-vdW": -3.34, "RPBE": -0.41, "range": "3.86 eV, 132% of their mean size (0.93 eV without RPBE)", "signs": "agree"}, "reaction_energy_eV": {"rev-vdW-DF2": -2.07, "r²SCAN+rVV10": -2.15, "optB88-vdW": -2.14, "RPBE": -2.05, "range": "0.10 eV, 5% of their mean size (0.08 eV without RPBE)", "signs": "agree"}, "rates": {"about": "By transition-state theory, at kT/h over the highest in free energy of the top and the two sides, with no tunnelling, diffusion or count of equivalent paths. Where two fragments meet, a constant is per site, and is to be multiplied by both coverages. The adsorbate's atoms vibrate harmonically on a rigid slab, with imaginary modes and those under 50 cm⁻¹ raised to that, which understates the entropy of what is loosely bound.", "°C": [200, 300, 400], "forward": {"rev-vdW-DF2_zero_point_change_to_the_top_eV": -0.07, "rev-vdW-DF2_prefactor_over_the_top_at_300_°C_per_s": "2.7e+12", "log10_rate_constant_per_s": {"rev-vdW-DF2": [8.7, 9.4, 9.9], "r²SCAN+rVV10": [8.8, 9.5, 9.9], "optB88-vdW": [8.4, 9.1, 9.6], "RPBE": [6.7, 7.7, 8.4], "range": [2.1, 1.8, 1.5], "range_without_RPBE": [0.4, 0.4, 0.3]}}, "backward": {"rev-vdW-DF2_zero_point_change_to_the_top_eV": 0.0, "rev-vdW-DF2_prefactor_over_the_top_at_300_°C_per_s": "6.1e+12", "log10_rate_constant_per_s": {"rev-vdW-DF2": [-13.8, -9.1, -5.9], "r²SCAN+rVV10": [-14.5, -9.7, -6.4], "optB88-vdW": [-14.9, -10.0, -6.6], "RPBE": [-15.6, -10.6, -7.2], "range": [1.8, 1.5, 1.3], "range_without_RPBE": [1.1, 0.9, 0.7]}}, "from_the_gas": {"about": "Of an ideal gas that is trapped at every collision, and then either leaves or takes this step, on 15 sites a nm².", "collisions_per_site_and_s_at_10_Pa": [5000.0, 4600.0, 4200.0], "log10_chance_per_collision": {"rev-vdW-DF2": [0.0, 0.0, 0.0], "r²SCAN+rVV10": [0.0, 0.0, 0.0], "optB88-vdW": [0.0, 0.0, 0.0], "RPBE": [-0.3, -1.1, -1.7], "range": [0.3, 1.1, 1.7], "range_without_RPBE": [0.0, 0.0, 0.0]}}}, "in_rev-vdW-DF2": {"apart": {"Ru(C6H6)(chd)*": "Ru to 5 Ru; C to 2 Ru (×2); H to 1 Ru; C to 1 Ru (×4)", "Ru(cyclo[CH2CHCHCHCHCH])(C6H6)*": "Ru to 5 Ru; C to 1 Ru (×10)", "H*": "H to 2 Ru"}, "along_the_path": {"before": {"eV_against_the_top_on_the_structures_mesh": -0.41, "parting_C11–H12_Å": 1.1, "bonded": "Ru to 5 Ru; C to 2 Ru (×2); H to 1 Ru; C to 1 Ru (×4)"}, "top": {"eV_against_the_top_on_the_structures_mesh": 0.0, "parting_C11–H12_Å": 1.1, "bonded": "Ru to 5 Ru; C to 1 Ru (×5); H to 1 Ru (×2); C to 2 Ru (×2)"}, "after": {"eV_against_the_top_on_the_structures_mesh": -0.19, "parting_C11–H12_Å": 1.11, "bonded": "Ru to 5 Ru; C to 1 Ru (×5); H to 1 Ru (×3); C to 2 Ru (×3)"}}, "at_the_top": {"bonds_to_the_slab_Å": {"Ru1–Ru(s)": [2.6, 2.63, 2.69, 2.72, 2.72], "C6–Ru(s)": [2.45], "H7–Ru(s)": [1.98], "C16–Ru(s)": [2.26, 2.33], "H17–Ru(s)": [1.92], "C18–Ru(s)": [2.21], "C20–Ru(s)": [2.25], "C22–Ru(s)": [2.15], "C24–Ru(s)": [2.39, 2.46], "C26–Ru(s)": [2.26]}, "own_bonds_Å": {"Ru1–C2": 2.19, "Ru1–C4": 2.27, "C2–C4": 1.42, "Ru1–C6": 2.47, "C4–C6": 1.44, "C6–H7": 1.15, "C6–C8": 1.53, "C8–C11": 1.55, "Ru1–C14": 2.22, "C2–C14": 1.42, "C11–C14": 1.52, "C16–H17": 1.16, "C16–C18": 1.45, "C18–C20": 1.47, "C20–C22": 1.44, "C22–C24": 1.43, "Ru1–C26": 2.42, "C16–C26": 1.49, "C24–C26": 1.46, "Ru1–H27": 1.99}, "bader_charge_e": -0.73, "bader_charges_e": {"Ru1": 0.29, "C2": -0.09, "C4": -0.12, "C6": -0.16, "C8": 0.05, "C11": 0.04, "C14": -0.11, "C16": -0.18, "C18": -0.12, "C20": -0.15, "C22": -0.11, "C24": -0.13, "C26": -0.17}, "work_function_eV": {"clean": 4.87, "with_it": 3.98}, "d_band_centre_of_the_bonded_atoms_when_clean_eV": -1.44, "largest_move_of_a_slab_atom_Å": 0.17, "wavenumbers_cm-1": "106i 75 97 110 130 132 137 142 169 199 212 245 265 274 312 345 364 405 447 465 518 526 537 546 550 709 734 765 777 796 805 825 827 831 846 862 880 896 905 928 937 989 1004 1006 1025 1072 1090 1091 1095 1130 1143 1165 1204 1221 1222 1247 1249 1298 1301 1312 1339 1371 1390 1403 1419 1442 1454 2320 2327 2647 2694 2711 2846 2908 2925 2944 2962 3030 3038 3049 3075", "structure_Å": "Ru1 0.00 0.00 0.75; C2 0.75 -1.40 2.25; H3 1.76 -1.80 2.17; C4 -0.34 -2.07 1.63; H5 -0.15 -3.08 1.19; C6 -1.68 -1.55 1.69; H7 -2.45 -2.39 1.56; C8 -2.10 -0.72 2.92; H9 -2.70 -1.37 3.59; H10 -2.79 0.08 2.60; C11 -0.90 -0.14 3.70; H12 -0.76 -0.71 4.63; H13 -1.11 0.89 4.01; C14 0.41 -0.20 2.92; H15 1.24 0.39 3.33; C16 -2.09 2.65 0.68; H17 -2.89 1.91 1.05; C18 -2.55 4.02 0.79; H19 -3.64 4.14 1.06; C20 -1.67 5.05 1.35; H21 -2.16 5.98 1.70; C22 -0.45 4.65 1.99; H23 0.07 5.33 2.66; C24 0.05 3.31 1.83; H25 0.90 3.02 2.46; C26 -0.75 2.25 1.22; H27 -0.85 1.37 1.91; Ru(s) -0.78 1.25 -1.53; Ru(s) 0.53 -1.16 -1.52; Ru(s) -2.10 -0.99 -0.66; Ru(s) 1.11 2.31 -0.06; Ru(s) 2.47 -0.02 -0.15; Ru(s) -3.34 -3.23 0.01; Ru(s) -2.09 3.65 -1.34; Ru(s) -3.44 1.36 -0.71; Ru(s) 0.05 4.84 -0.09"}}, "notes": ["Whatever has over nine atoms other than H is in a wider cell than the rest. Each energy is taken against its own cell's clean slab."], "doubts": ["Some of these results are doubtful; see the notes after them."], "notes_on_the_results": {"doubts": ["Ru(C6H6)(chd)* has a ring that lies on the slab, and holds its Ru by only one carbon, so it's well on the way to splitting.", "Ru(cyclo[CH2CHCHCHCHCH])(C6H6)* has a ring that lies on the slab, and holds its Ru by only one carbon, so it's well on the way to splitting."]}, "run_times": ["a search for a fragment's poses with the learned potential PET-MAD (127 atoms): 1,795 s on 16 vCPUs (AMD EPYC).", "a search for a step's saddles with the learned potential PET-MAD, 2 runs (127 atoms): 2,186 to 2,288 s each on 16 vCPUs (AMD EPYC).", "rev-vdW-DF2 search for a saddle and its ends in our DFT code, with the learned potential PET-MAD choosing the steps, 2 runs (127 atoms): 1,447 to 3,694 s each on 16 vCPUs (AMD EPYC).", "rev-vdW-DF2 relaxation of a slab in our DFT code (100 atoms): 60 s on 16 vCPUs (AMD EPYC).", "rev-vdW-DF2 single point on a slab in our DFT code, with a search for lower electronic states, 3 runs (100 to 127 atoms): 44 to 790 s each on 16 vCPUs (AMD EPYC, Intel Xeon).", "r²SCAN+rVV10 single point on a slab in our DFT code, with a search for lower electronic states, 2 runs (100 to 127 atoms): 226 to 357 s each on 16 vCPUs (AMD EPYC).", "optB88-vdW single point on a slab in our DFT code, with a search for lower electronic states, 2 runs (100 to 127 atoms): 54 to 88 s each on 16 vCPUs (AMD EPYC).", "RPBE single point on a slab in our DFT code, with a search for lower electronic states, 2 runs (100 to 127 atoms): 59 to 241 s each on 16 vCPUs (Intel Xeon).", "searches for saddles and their ends with a learned potential, and not DFT (127 atoms): 29 s on one shared H100.", "rev-vdW-DF2 force constants of an adsorbate by finite differences in our DFT code, 5 runs (127 atoms): 1,251 to 4,162 s each on 16 vCPUs (AMD EPYC, Intel Xeon)."]}